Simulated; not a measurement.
{"film": "amorphous SiO₂", "guest": "Sr", "method": "Plane-wave PAW DFT in our DFT code, at Γ, in fixed periodic cells with one added atom of the guest. Many starts were proposed by a learned potential, and r²SCAN found every structure here, with a cutoff of 330 eV, coarse grids and a held total spin. Energies are single points at those structures, with a free spin and the program's search for lower electronic states, in r²SCAN, r²SCAN+rVV10 and PBEsol at 570 eV, and in HSE06 and DD-PBE0 at 510 eV. (The cutoffs are smooth, and the program's warnings quote their upper ends, 10% higher.) Another method may prefer another site, spin or path than r²SCAN's. DD-PBE0 is PBE0 with 1/ε∞ of exact exchange, here 0.47. A full shell with a wide gap was tested for a magnetic state only in r²SCAN. There is no spin–orbit coupling, and no thermal or zero-point term. A cell's highest filled and lowest empty Kohn–Sham levels are given where they lie at the guest, shifted for its images, which can put them outside the gap.", "cells": "The film is modelled by 6 periodic cells, with no surface, which were chosen from 12 for a low energy, a wide gap and few dangling bonds. First the learned potential PET-MAD-S 1.6 quenched them from the melt at a median rate of about 80 K/ps, with springs to keep hot anions from pairing. r²SCAN, in an earlier build of our DFT code, then aged each by keeping whichever of over 100 local disturbances lowered it, and r²SCAN+rVV10 relaxed it to zero stress. This record uses 4 of them.", "check_against_measurements": "We found no measured energy of solution or charge level to check these against. Ten ions' bonds in silica, two silicate glasses and As₂Se₃ were a mean of 3.7% from those in X-ray absorption, and mostly too long, which missed our mark of 3%. The measured ions have compensating charges nearby, which these lack, and six are in a glass of another composition.", "known_errors": "Cells scatter by a median 0.14 eV, and in 10 trials another seed's first search moved the stablest energy by a mean of 0.15 eV (each about 6% of a typical one), and at worst by 0.65 eV. In cells four times as large, 9 energies at charge +1 moved by a mean of 0.02 eV (about 1%), 16 at +2 by 0.10 eV (2%), and 10 at higher charges by 0.25 eV (5%), and at worst by 0.53 eV. About a tenth of charged sites have a potential that is centred away from the guest, and can be further off. VASP's r²SCAN, at the same structures, differed from 21 energies of solution by a mean of 0.04 eV (1.5%). A search twice as hard found a site over 0.1 eV lower for 16 of 81 charges, and ended that much higher for 3. Real films have rarer and deeper sites, and other defects, than a few small cells do, and their density may differ.", "film_alone": {"atoms_in_a_cell": {"O": 72, "Si": 36}, "density_g_per_cm3": 2.24, "r²SCAN_permittivity_at_Γ_as_a_median_of_three_cells": {"static": 3.82, "optical": 2.14}, "gap_at_Γ_eV": {"r²SCAN": 6.39, "r²SCAN+rVV10": 6.27, "PBEsol": 5.66, "HSE06": 7.5, "DD-PBE0": 10.58}}, "definitions": "An energy of solution is that of moving one atom from its own crystal (fcc Sr, relaxed in each semilocal method on a dense mesh), or from the vacuum, to the lowest site found in a cell. Any electrons go to or from the middle of that method's gap. A real contact sets another Fermi level, and each eV higher adds the charge × 1 eV, so a negative energy needn't mean that the metal dissolves. A charge is the whole cell's, and needn't be the guest's oxidation state. Its images are corrected by Kumagai and Oba's scheme. Charges from 0 to +2 were tried. A learned potential relaxed over 100 starts in a cell, in its voids and its bonds, and at each charge r²SCAN relaxed the lowest few and some others. In cell 1 r²SCAN also started from low sites found there for Ca. The guest replaces no atom, so a slow reaction with the film could end lower. A charge has values only if r²SCAN leaves no loose electron, hole or spin in the film in at least half of the cells, though the film's own bonds may take up or give a pair of electrons. A level under 0 or over the gap lies in a band. Two of the film's atoms count as bonded up to 0.33 Å over their covalent radii's sum, unless both are Si, Ge, B or P and they share two or more N, O or C neighbours. A bond is listed as broken or made only if their distance also changes by over 0.5 Å, and a metal's contacts with metals, Si or Ge aren't listed.", "stablest_charge_at_mid-gap": {"r²SCAN": "+2", "r²SCAN+rVV10": "+2", "PBEsol": "+2", "HSE06": "+2", "DD-PBE0": "+2"}, "its_mean_energy_of_solution_eV": {"from_its_crystal": {"r²SCAN": -2.5, "r²SCAN+rVV10": -2.79, "PBEsol": -2.29}, "from_the_free_atom": {"r²SCAN": -4.33, "r²SCAN+rVV10": -4.77, "PBEsol": -4.1, "HSE06": -4.37, "DD-PBE0": -5.2}}, "mean_charge_levels_over_the_valence_edge_eV": {"r²SCAN": {"+2/0": 4.09}, "r²SCAN+rVV10": {"+2/0": 4.06}, "PBEsol": {"+2/0": 3.64}, "HSE06": {"+2/0": 4.96}, "DD-PBE0": {"+2/0": 6.99}}, "methods_agree_on": {"the_stablest_charge": true, "the_sign_from_its_crystal": true, "the_sign_from_the_free_atom": true}, "by_charge": {"0": {"mean_from_its_crystal_eV": {"r²SCAN": -0.72, "r²SCAN+rVV10": -0.94, "PBEsol": -0.68}, "mean_from_the_free_atom_eV": {"r²SCAN": -2.55, "r²SCAN+rVV10": -2.92, "PBEsol": -2.49, "HSE06": -1.94, "DD-PBE0": -1.8}, "r²SCAN_lowest_sites": {"cell 1": {"from_its_crystal_eV": -0.67, "film's_bonds_changed": {"broken": {"Si–O": 1}}, "neighbours_Å": "O 2.19, O 2.58, O 2.58, O 2.64, O 2.66, O 2.88, O 2.88, O 3.12", "guest's_Bader_charge_e": 1.66, "cell's_moment_μB": 0, "highest_filled_level": {"over_the_film's_valence_edge_eV": 3.61, "share_on_the_guest": 0.0}, "atoms_within_3.6_Å_of_the_guest_xyz": "O 0.38 -2.14 -0.23; O -2.46 -0.67 0.38; O -1.63 -0.34 -1.97; O -0.95 -0.45 2.43; O 0.86 1.58 -1.97; O 2.87 -0.13 0.15; O 1.61 -0.46 2.34; O 1.17 2.88 0.20; Si 0.45 2.96 -1.24; Si -2.53 -0.56 1.98; O -1.15 2.91 -0.94; Si -3.22 -0.17 -1.15; Si 0.36 -0.50 3.39; Si 3.07 -0.70 1.66; Si 0.06 -3.43 -1.05"}, "cell 2": {"from_its_crystal_eV": -0.76, "film's_bonds_changed": {"broken": {"Si–O": 1}}, "neighbours_Å": "O 2.20, O 2.61, O 2.74, O 2.77, O 2.81, O 2.96, O 2.96, O 3.03", "guest's_Bader_charge_e": 1.7, "cell's_moment_μB": 0, "highest_filled_level": {"over_the_film's_valence_edge_eV": 3.21, "share_on_the_guest": 0.0}, "atoms_within_3.6_Å_of_the_guest_xyz": "O -0.34 -1.49 -1.58; O -1.69 1.82 0.82; O -0.60 2.17 -1.56; O -2.49 0.48 -1.12; O 2.33 -0.48 -1.49; O 2.21 1.89 -0.52; O -0.59 0.75 2.80; O 1.44 -0.77 2.55; Si -2.23 2.19 -0.84; O -0.73 -2.80 1.49; Si -2.07 1.24 2.27; Si 2.56 1.08 -1.89"}, "cell 3": {"from_its_crystal_eV": -0.61, "film's_bonds_changed": {"broken": {"Si–O": 1}}, "neighbours_Å": "O 2.23, O 2.82, O 2.85, O 3.02, O 3.15, Si 3.16", "guest's_Bader_charge_e": 1.64, "cell's_moment_μB": 0, "highest_filled_level": {"over_the_film's_valence_edge_eV": 3.03, "share_on_the_guest": 0.12}, "atoms_within_3.6_Å_of_the_guest_xyz": "O -1.53 0.09 1.62; O 1.48 -2.38 0.26; O -0.56 -2.52 -1.19; O 1.52 -0.28 -2.60; O 3.08 0.66 -0.06; Si -2.26 1.95 -1.04; O 2.25 1.26 2.25; Si 0.90 -3.24 -0.99; Si -3.03 -0.34 1.75"}, "cell 4": {"from_its_crystal_eV": -0.83, "film's_bonds_changed": {"broken": {"Si–O": 1}}, "neighbours_Å": "O 2.26, O 2.51, O 2.71, O 2.85, O 2.89, O 2.97, O 3.09", "guest's_Bader_charge_e": 1.69, "cell's_moment_μB": 0, "highest_filled_level": {"over_the_film's_valence_edge_eV": 3.78, "share_on_the_guest": 0.01}, "atoms_within_3.6_Å_of_the_guest_xyz": "O -1.04 1.85 -0.78; O -2.21 -0.87 -0.81; O -0.73 -0.83 2.48; O 1.34 1.70 -1.86; O 2.84 0.28 0.43; O 0.27 -2.96 -0.09; O 1.90 -1.83 1.61; Si -0.11 2.55 -1.80; O 0.94 2.66 1.56; O -1.56 1.96 2.12; Si -2.64 -0.07 -2.37"}}}, "+1": {"mean_from_its_crystal_eV": {"r²SCAN": -1.21, "r²SCAN+rVV10": -1.47, "PBEsol": -0.97}, "mean_from_the_free_atom_eV": {"r²SCAN": -3.04, "r²SCAN+rVV10": -3.45, "PBEsol": -2.78, "HSE06": -2.66, "DD-PBE0": -3.03}, "r²SCAN_lowest_sites": {"cell 1": {"from_its_crystal_eV": -1.19, "charge_correction_in_that_eV": 0.43, "film's_bonds_changed": {"broken": {"Si–O": 1}}, "neighbours_Å": "O 2.18, O 2.62, O 2.64, O 2.73, O 2.74, O 2.75, O 2.80, O 2.96", "guest's_Bader_charge_e": 1.67, "cell's_moment_μB": 1.0, "guest's_Hirshfeld_moment_μB": 0.01, "highest_filled_level": {"over_the_film's_valence_edge_eV": 1.48, "share_on_the_guest": 0.0}, "lowest_empty_level": {"over_the_film's_valence_edge_eV": 4.2, "share_on_the_guest": 0.0}, "atoms_within_3.6_Å_of_the_guest_xyz": "O 0.09 -2.14 -0.40; O -1.09 -0.54 2.32; O 0.68 1.48 -2.08; O 1.45 -0.56 2.24; O 2.73 -0.25 0.07; O -2.63 -0.77 0.30; O -1.81 -0.43 -2.09; O 1.00 2.78 0.09; Si 0.28 2.87 -1.36; O -1.32 2.81 -1.05; Si -2.68 -0.66 1.93; Si 0.22 -0.61 3.30; Si 2.93 -0.82 1.58; Si -3.21 -0.57 -1.22"}, "cell 2": {"from_its_crystal_eV": -1.09, "charge_correction_in_that_eV": 0.47, "film's_bonds_changed": {"broken": {"Si–O": 1}}, "neighbours_Å": "O 2.24, O 2.67, O 2.74, O 2.74, O 2.81, O 2.83, O 2.83", "guest's_Bader_charge_e": 1.7, "cell's_moment_μB": 1.0, "guest's_Hirshfeld_moment_μB": 0.01, "highest_filled_level": {"over_the_film's_valence_edge_eV": 1.46, "share_on_the_guest": 0.0}, "lowest_empty_level": {"over_the_film's_valence_edge_eV": 4.23, "share_on_the_guest": 0.01}, "atoms_within_3.6_Å_of_the_guest_xyz": "O -0.97 -0.67 -1.91; O 1.24 -0.47 2.31; O 2.00 -0.23 -1.86; O -1.84 1.98 0.48; O -0.82 0.99 2.50; O -0.93 -2.41 1.14; O 1.68 2.11 -0.84; Si 2.02 1.35 -2.25; Si -2.29 1.48 1.98; Si 0.22 0.18 3.44; O -1.20 2.65 -2.04; Si -2.45 2.40 -1.02; Si -1.10 -1.95 -2.81"}, "cell 3": {"from_its_crystal_eV": -0.94, "charge_correction_in_that_eV": 0.57, "film's_bonds_changed": "none", "neighbours_Å": "O 2.49, O 2.69, O 2.71, O 2.73, O 2.95", "guest's_Bader_charge_e": 1.68, "cell's_moment_μB": 1.0, "guest's_Hirshfeld_moment_μB": 0.2, "atoms_within_3.6_Å_of_the_guest_xyz": "O -2.26 0.76 0.70; O 1.30 -2.32 0.41; O -0.74 -2.40 -1.02; O 1.29 -0.21 -2.39; O 2.86 0.71 0.17; Si -2.50 1.97 -0.69; Si 0.70 -3.18 -0.83; O 1.97 1.20 2.49; Si 3.12 0.34 1.76"}, "cell 4": {"from_its_crystal_eV": -1.61, "charge_correction_in_that_eV": 0.5, "film's_bonds_changed": {"broken": {"Si–O": 1}}, "neighbours_Å": "O 2.37, O 2.60, O 2.63, O 2.81, O 2.83, O 2.93, O 3.01, O 3.08, O 3.17", "guest's_Bader_charge_e": 1.72, "cell's_moment_μB": 1.0, "guest's_Hirshfeld_moment_μB": 0.02, "highest_filled_level": {"over_the_film's_valence_edge_eV": 2.33, "share_on_the_guest": 0.0}, "lowest_empty_level": {"over_the_film's_valence_edge_eV": 4.7, "share_on_the_guest": 0.02}, "atoms_within_3.6_Å_of_the_guest_xyz": "O -1.27 1.40 -1.43; O -2.23 -0.97 -0.94; O -0.76 -0.96 2.33; O 2.79 0.14 0.30; O 1.26 1.58 -1.99; O -1.53 1.77 1.76; O 0.92 2.52 1.36; O 1.87 -1.97 1.45; O 0.25 -3.15 -0.24; Si -0.21 2.34 -2.14; Si -0.21 2.32 2.51; Si -2.70 -0.14 -2.35"}}}, "+2": {"mean_from_its_crystal_eV": {"r²SCAN": -2.5, "r²SCAN+rVV10": -2.79, "PBEsol": -2.29}, "mean_from_the_free_atom_eV": {"r²SCAN": -4.33, "r²SCAN+rVV10": -4.77, "PBEsol": -4.1, "HSE06": -4.37, "DD-PBE0": -5.2}, "r²SCAN_lowest_sites": {"cell 1": {"from_its_crystal_eV": -2.46, "charge_correction_in_that_eV": 1.76, "film's_bonds_changed": "none", "neighbours_Å": "O 2.65, O 2.73, O 2.77, O 2.82, O 2.83, O 2.87, O 2.97, O 3.11", "guest's_Bader_charge_e": 1.76, "cell's_moment_μB": 0, "atoms_within_3.6_Å_of_the_guest_xyz": "O 1.62 0.54 2.03; O 0.59 0.51 -2.62; O -0.63 2.50 1.00; O -2.77 -0.33 -0.40; O -1.56 1.51 -1.81; O 1.34 2.48 -0.55; O -1.50 -2.38 -0.93; O 0.62 -3.03 0.34; O 2.81 0.53 -1.46; Si -2.98 1.16 -1.06; O -0.45 -0.44 3.44; Si 2.10 -0.09 -2.80; Si -0.53 1.59 -3.11; Si 0.54 3.52 0.43"}, "cell 2": {"from_its_crystal_eV": -2.52, "charge_correction_in_that_eV": 1.77, "film's_bonds_changed": "none", "neighbours_Å": "O 2.65, O 2.65, O 2.68, O 2.68, O 2.68, O 2.72, O 2.85, O 3.01, O 3.04", "guest's_Bader_charge_e": 1.73, "cell's_moment_μB": 0, "atoms_within_3.6_Å_of_the_guest_xyz": "O 2.16 0.79 1.30; O 1.98 -1.25 -1.26; O 0.77 0.64 -2.48; O -2.21 0.18 1.51; O -0.19 1.36 2.30; O -1.16 -2.46 -0.17; O -0.22 2.58 -1.20; O -2.71 0.87 -0.99; O 0.75 -2.51 1.54; Si 1.41 1.66 2.49; Si -3.35 0.11 0.30; Si 1.93 -0.49 -2.73; Si -0.10 2.01 -2.74; Si -1.62 0.77 2.94; Si -0.11 -3.49 0.53"}, "cell 3": {"from_its_crystal_eV": -2.34, "charge_correction_in_that_eV": 1.76, "film's_bonds_changed": "none", "neighbours_Å": "O 2.52, O 2.68, O 2.72, O 2.78, O 2.83, O 2.83, O 2.85", "guest's_Bader_charge_e": 1.76, "cell's_moment_μB": 0, "atoms_within_3.6_Å_of_the_guest_xyz": "O -1.26 -2.10 -0.59; O -1.13 1.11 2.16; O -2.41 0.79 -0.98; O -0.48 0.87 -2.59; O -0.45 -1.27 2.49; O -0.39 2.79 0.28; O 0.96 -1.97 -1.82; Si -0.47 -2.77 -1.86; Si -1.91 1.62 -2.30; Si -0.99 2.72 1.83; Si -0.95 -0.01 3.39; O 2.90 -2.02 0.49"}, "cell 4": {"from_its_crystal_eV": -2.68, "charge_correction_in_that_eV": 1.73, "film's_bonds_changed": "none", "neighbours_Å": "O 2.56, O 2.64, O 2.70, O 2.75, O 2.79, O 2.92, O 2.93, O 3.02", "guest's_Bader_charge_e": 1.75, "cell's_moment_μB": 0, "atoms_within_3.6_Å_of_the_guest_xyz": "O -0.96 -0.92 2.19; O 2.62 0.15 0.30; O -2.37 -0.94 -0.87; O 1.00 1.53 -2.06; O -1.56 1.14 -2.01; O 1.69 -1.97 1.36; O 0.75 2.57 1.17; O -1.72 1.91 1.57; O 0.09 -3.28 -0.27; Si -0.43 2.26 -2.42; Si -0.38 2.42 2.33; O 0.19 1.16 3.20; Si 2.98 -0.95 1.51; Si -2.76 0.00 -2.17"}}}}, "doubts": ["Some of these results are doubtful; see the notes after them."], "notes_on_the_results": {"doubts": ["At charge +1 in cell 3, in r²SCAN, r²SCAN+rVV10 and HSE06, an electron lies in the film, away from the guest."]}, "run_times": ["the guest's starting places, by geometry alone, 4 runs: 11 to 13 s each on 4 vCPUs (AMD EPYC).", "relaxations with a learned potential, and not DFT, 24 runs (109 atoms): 3 to 33 s each on one shared H100.", "relaxations at each charge, in r²SCAN at the searches' cutoff, in our DFT code, 4 runs (109 atoms): 555 to 1,246 s each on 8 vCPUs (AMD EPYC, Intel Xeon).", "relaxations at each charge, in r²SCAN at the searches' cutoff, in our DFT code, 3 runs (109 atoms): 60 to 205 s each on 4 vCPUs (AMD EPYC 9755, AMD EPYC 9845).", "relaxations of the film with the guest taken out, in r²SCAN at the searches' cutoff, in our DFT code, 6 runs (108 atoms): 199 to 362 s each on 4 vCPUs (AMD EPYC, AMD EPYC 9755).", "single points in r²SCAN, then r²SCAN+rVV10, then PBEsol, with the search for lower states, in our DFT code, 16 runs (108 to 109 atoms): 39 to 359 s each on 8 vCPUs (AMD EPYC, AMD EPYC 9755, AMD EPYC 9845).", "single points in HSE06, then DD-PBE0, with the search for lower states, in our DFT code, 14 runs (108 to 109 atoms): 13 to 44 s each on one H200.", "single points in HSE06, then DD-PBE0, with the search for lower states, in our DFT code, 2 runs (109 atoms): 16 to 23 s each on one H100.", "the free atom in r²SCAN, in our DFT code (1 atoms): 42 s on 8 vCPUs (AMD EPYC).", "the free atom in r²SCAN+rVV10, in our DFT code (1 atoms): 44 s on 8 vCPUs (AMD EPYC).", "the free atom in PBEsol, in our DFT code (1 atoms): 8 s on 8 vCPUs (AMD EPYC).", "the free atom in HSE06, in our DFT code (1 atoms): 36 s on 8 vCPUs (AMD EPYC).", "the free atom in DD-PBE0, in our DFT code (1 atoms): 90 s on 8 vCPUs (AMD EPYC).", "the guest's own crystal, relaxed in r²SCAN, in our DFT code (1 atoms): 41 s on 8 vCPUs (AMD EPYC).", "the guest's own crystal, relaxed in r²SCAN+rVV10, in our DFT code (1 atoms): 44 s on 8 vCPUs (AMD EPYC).", "the guest's own crystal, relaxed in PBEsol, in our DFT code (1 atoms): 12 s on 8 vCPUs (AMD EPYC)."]}